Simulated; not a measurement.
{"formula": "Li3CeNp2Se6", "space_group": "C2/m", "property": "band gap", "method": {"name": "HSE06, without phonons or spin–orbit coupling", "program": "dft", "known_error": "We have no test on such magnets, and in our tests on four magnetic dioxides of actinides HSE06 missed the measured gap by 0.3 eV on average."}, "notes": ["The least direct gap is taken within one spin.", "Spin–orbit coupling, which is left out, splits a partly filled f shell, and may change this gap markedly.", "Coordinates of k are in the reciprocal axes of the conventional cell.", "The remaining notes are on the crystal's structure and ground state.", "r²SCAN leaves the 4f electron of trivalent Ce at the Fermi level, which can make an insulator a metal. A partly filled 4f shell has several states in r²SCAN, and a calculation can end in one that is up to 0.1 eV per atom above the lowest.", "A partly filled 5f shell has several states in r²SCAN, and a calculation can end in one that is up to 0.1 eV per atom above the lowest, with another gap and another ranking of the magnetic orders.", "The ground state's moments on neptunium are the spins alone, without the orbital moments that spin–orbit coupling brings. The real moments on neptunium, and their order, may be quite different, or they may vanish.", "r²SCAN puts the filled 5f levels of neptunium too high and the empty ones too low, so the real gap may be much wider than r²SCAN's.", "r²SCAN can choose the wrong magnetic order, or give one to a crystal that really has none."], "caution": "The crystal's structure or ground state is in some doubt; see the notes after the results.", "values": {"band_gap_eV": 1.35, "gap_type": "indirect", "valence_top_at": "Γ", "conduction_bottom_at": "zone-boundary point k = (0, 1, 0)", "least_direct_gap_eV": 1.74, "least_direct_gap_at": "zone-boundary point k = (0, 1, 0)", "band_gap_with_spin_orbit_eV": null}, "structure": {"cell": {"a": 7.278, "b": 12.648, "c": 6.948, "beta": 110.4}, "sites": [["Li", "2a", 0, 0, 0], ["Li", "4g", 0, 0.3307, 0], ["Ce", "2d", 0, 0.5, 0.5], ["Np", "4h", 0, 0.1663, 0.5], ["Se", "4i", 0.249, 0, 0.758], ["Se", "8j", 0.2463, 0.1684, 0.2431]], "relaxed_in": "r²SCAN", "starting_structure": "a calculated one from the Alexandria database"}, "ground_state": {"method": "r²SCAN", "program": "dft", "energy_above_hull_meV_per_atom": 6, "band_gap_eV": 0.6, "band_gap_with_spin_orbit_eV": 0.46, "magnetic_order": "ferromagnetic", "kind_of_order_is_decided_in_this_method": false}, "notes_on_the_results": {"notes": ["Both edges belong to the majority spin.", "HSE06 with spin–orbit coupling isn't set up here for magnets. The change that the coupling makes in r²SCAN would leave a gap of 1.21 eV, but what it does to this partly filled shell there needn't hold in HSE06.", "The remaining notes are on the crystal's structure and ground state.", "The magnetic order is undecided, since the states that were compared may fill their orbitals differently."]}, "run_times": {"this_property": ["HSE06 single point with band energies, with its SCF unconverged, 2 runs (12 atoms, 3×3×3 k-mesh, bands at 5 k-points, spin-polarised): 60 to 83 s each on 16 vCPUs (Intel Xeon).", "PBEsol+U single point, 2 runs (12 atoms, 12 k-points, spin-polarised): 12 s to 6.5 min each on 4 vCPUs.", "PBEsol+U search for the lowest filling of the orbitals (12 atoms, 12 k-points, spin-polarised, light settings): 2.4 min on 4 vCPUs (Intel Xeon).", "HSE06 single point with band energies (12 atoms, 3×3×3 k-mesh, bands at 5 k-points, spin-polarised): 9.3 min on 16 vCPUs (Intel Xeon).", "Together these used 3.7 vCPU-hours."]}}